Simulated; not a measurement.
{"formula": "Cu2Co(AsO4)2", "space_group": "P-1", "property": "electronic permittivity and Born charges", "method": {"name": "HSE06 perturbation theory, with the ions held, on the structure from r²SCAN+U (U = 2.3 eV on Co), in its magnetic order", "program": "dft", "known_error": "In our tests of HSE06 on 15 magnetic insulators, beside four in which it gave no value or didn't finish, the electronic permittivity was typically 6% from the measured one, and no crystal's mean error was much over 10%, except in two compounds of Eu, whose values were 20 and 51% too high."}, "notes": ["The indices and the reflectance, at normal incidence, hold well below the gap and above the vibrations, and the polarisability is by Clausius and Mossotti's relation. A single permittivity is a mean over directions, and the single index and the reflectance follow from the mean electronic permittivity. The principal indices are listed lowest first, and the birefringence is their spread.", "Tensors have x along a and y in the plane of a and b, and a Born tensor is that of the atom at its site's listed position, with a row for each direction of the field. An element's sites are numbered in the structure's order.", "The structure's stability wasn't tested in HSE06.", "The remaining notes are on the crystal's structure and ground state.", "r²SCAN binds monovalent Cu in oxides too weakly against divalent Cu and the metal, by about 0.1 eV for each Cu atom in our test against measurement. So it makes Cu₂O unstable against CuO and Cu, though the real one is stable.", "r²SCAN+U can choose the wrong magnetic order, or give one to a crystal that really has none."], "caution": "Some of these results are doubtful; see the notes after them.", "structure": {"cell": {"a": 5.092, "b": 5.475, "c": 6.331, "alpha": 71.43, "beta": 85.58, "gamma": 67.75}, "sites": [["Cu", "2i", 0.2697, 0.2049, 0.3281], ["Co", "1a", 0, 0, 0], ["As", "2i", 0.3589, 0.3554, 0.7798], ["O", "2i", 0.1377, 0.6747, 0.6427], ["O", "2i", 0.2232, 0.2166, 0.0252], ["O", "2i", 0.3194, 0.6452, 0.1757], ["O", "2i", 0.3681, 0.1272, 0.64]], "relaxed_in": "r²SCAN+U (U = 2.3 eV on Co)", "starting_structure": "a calculated one from the Open Quantum Materials Database"}, "values": {"electronic_permittivity": 3.57, "refractive_index": 1.89, "principal_refractive_indices": [1.818, 1.885, 1.962], "birefringence": 0.144, "reflectance_below_the_gap": 0.095, "electronic_polarisability_Å3_per_formula_unit": 17.0, "electronic_permittivity_tensor": [[3.65, -0.18, 0.19], [-0.18, 3.54, 0.03], [0.19, 0.03, 3.51]], "born_charges_e": [{"site": "Cu", "mean": 2.27, "tensor": [[2.12, -0.17, 0.13], [-0.52, 2.19, 0.19], [0.34, 0.11, 2.51]]}, {"site": "Co", "mean": 2.27, "tensor": [[2.88, -0.12, 0.48], [0.13, 2.33, -0.23], [0.12, -0.49, 1.59]]}, {"site": "As", "mean": 3.65, "tensor": [[3.61, -0.31, 0.07], [0.09, 3.77, -0.04], [-0.08, 0.26, 3.58]]}, {"site": "O1", "mean": -1.67, "tensor": [[-1.87, 0.62, -0.12], [0.55, -1.9, 0.3], [-0.13, 0.18, -1.24]]}, {"site": "O2", "mean": -1.79, "tensor": [[-1.68, -0.25, 0.26], [-0.24, -1.37, -0.09], [0.36, 0.07, -2.33]]}, {"site": "O3", "mean": -1.74, "tensor": [[-2.33, 0.09, -0.36], [-0.01, -1.61, 0.28], [-0.25, 0.26, -1.28]]}, {"site": "O4", "mean": -1.86, "tensor": [[-1.3, 0.08, -0.22], [0.07, -2.24, -0.52], [-0.3, -0.64, -2.04]]}]}, "ground_state": {"method": "r²SCAN+U", "program": "dft", "energy_above_hull_meV_per_atom": 32, "magnetic_order": "antiferromagnetic"}, "notes_on_the_results": {"notes": ["Where the gap without exact exchange is narrow or closed, as it is here, HSE06's electronic permittivity can be far off.", "The remaining notes are on the crystal's structure and ground state.", "The crystal has moments on Cu, which has no U, and in our tests on such compounds the gap in r²SCAN+U was typically a third of HSE06's."]}, "run_times": {"this_property": ["HSE06 single point (26 atoms, 30 k-points, spin-polarised): 18 min on 16 vCPUs (AMD EPYC).", "HSE06 DFPT permittivity and Born charges with their ground state (26 atoms, 30 k-points, further k-points of its own for the field's response, spin-polarised): 13 min on 32 vCPUs (Intel Xeon).", "Together these used 12 vCPU-hours."]}}